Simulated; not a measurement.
{"formula": "CaCuO2", "space_group": "P4/mmm", "property": "altermagnetism and spin splitting", "method": {"name": "r²SCAN+U (U = 3 eV on Cu)", "program": "dft", "known_error": "Its classing of a given order agreed with a second analysis for all 137 antiferromagnets in our tests, so it is as sure as the calculated order and structure."}, "notes": ["The remaining notes are on the crystal's structure and ground state.", "In our tests on ten oxides and oxychlorides of divalent Cu, the gap in r²SCAN with a U missed measured ones by 0.4 eV on average, and was from 1.0 too narrow to 0.4 too wide.", "r²SCAN+U can choose the wrong magnetic order, or give one to a crystal that really has none."], "structure": {"cell": {"a": 3.848, "c": 3.155}, "sites": [["Ca", "1a", 0, 0, 0], ["Cu", "1d", 0.5, 0.5, 0.5], ["O", "2e", 0, 0.5, 0.5]], "relaxed_in": "r²SCAN+U (U = 3 eV on Cu)", "starting_structure": "a guess, made by putting other elements into another crystal's structure, and relaxing or resizing it with learned potentials"}, "values": {"is_altermagnet": false, "largest_spin_moment_within_a_sphere_μB": 0.55}, "measured": ["Measured: ordered moment 0.51 μB (for Cu)."], "ground_state": {"method": "r²SCAN+U", "program": "dft", "energy_above_hull_meV_per_atom": 13, "magnetic_order": "antiferromagnetic"}, "notes_on_the_results": {"notes": ["In the calculated order, spins are opposed in all of the Cu–Cu pairs at 3.16 Å and in all at 3.85 Å. The real crystal's pattern can be another.", "It isn't an altermagnet, since a translation takes one spin's atoms to the other's, which makes the two spins' bands the same at every k-point. None of the orders that were searched is one.", "The remaining notes are on the crystal's structure and ground state.", "The crystal's relaxation began in space group Cmme with 8 atoms in the primitive cell, and ended within 0.03 Å of the higher symmetry of space group P4/mmm."]}}